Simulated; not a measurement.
{"formula": "LiYbAs", "space_group": "Pnma", "property": "orbital make-up of the electronic states", "method": {"name": "r²SCAN, with Löwdin's projections of the states", "program": "our DFT code", "known_error": "In our tests on 61 crystals, our DFT code and VASP agreed within 0.05 eV on a centre and 1 point on a share nine times in ten, but another choice of orbitals often changes a share by 10 to 60% of itself, and typically moves a centre by 0.1 eV, or by 0.3 for an early metal's d and 0.7 for a metal's p."}, "notes": ["Our DFT code projects the states on free atoms' orbitals, made orthogonal by Löwdin's method, and our own script averages over energy, so counts and shares are approximate.", "A shell's centre is the mean energy of the middle 80% of its filled states, over all its element's atoms, and its marks are the means around their 10% and 90% points. Its count includes its share of the bonds, so a formally empty shell has one too.", "Energies are from the Fermi level, and states are counted down to −12 eV, or −17 for Yb 5d, As 4s and As 4p. A shell may have gaps between its marks, so its centre is a mean and needn't be a level. Weight in a distant band can pull a mark far out, and the centre too.", "Densities of states are of both spins, and are converged to about 5%, except beside narrow peaks and in dips. Those at the Fermi level are averaged over about 0.1 eV, so beside a steep edge they take in its tail.", "The rest of the states lies in shells that aren't named, such as most elements' outer s, or in no orbital, as between the atoms. Most metals' empty p shells aren't projected on, so their neighbours' counts and shares take in part of that weight.", "The d shell of Yb is wide enough to take in part of the neighbours' states, so its weight in the filled states and at the Fermi level can be too high.", "These states are calculated without spin–orbit coupling, which would split Yb 4f.", "The remaining notes are on the crystal's structure and ground state.", "A real form can lie above another if it is made at high pressure or temperature. DFT can also misrank two forms, as r²SCAN puts rutile above anatase, and hcp Co above bcc.", "r²SCAN binds trivalent Yb too weakly, by about 0.6 eV for each Yb atom beyond its usual error, and divalent YbCl₂ by 0.4, in our tests against measurement."], "caution": "Some of these results are doubtful; see the notes after them.", "values": {"filled_shells": {"Yb 5d": {"electrons_per_atom": 1.7, "centre_eV": null, "lower_mark_eV": null, "upper_mark_eV": -1.6}, "Yb 4f": {"electrons_per_atom": 13.9, "centre_eV": -0.25, "lower_mark_eV": -0.3, "upper_mark_eV": -0.2}, "As 4s": {"electrons_per_atom": 1.4, "centre_eV": -11.36, "lower_mark_eV": -11.7, "upper_mark_eV": -10.5}, "As 4p": {"electrons_per_atom": 4.1, "centre_eV": -3.29, "lower_mark_eV": -4.6, "upper_mark_eV": -2.4}}, "states_at_the_fermi_level_per_eV_per_atom": 0.19, "mean_states_per_eV_per_atom_in_ranges_from_the_fermi_level": {"−1.5 to 0 eV": 3.11, "−0.3 to 0 eV": 13.42, "0 to 0.3 eV": 0.12, "0 to 1.5 eV": 0.41}, "shares_at_the_fermi_level_percent": {"Yb 4f": 90, "Yb 5d": 6, "As 4p": 3, "the rest": 1}, "states_at_the_fermi_level_per_eV_per_atom_of_its_element": {"Yb 5d": 0.035, "Yb 4f": 0.51, "As 4s": 0.001, "As 4p": 0.015}}, "structure": {"cell": {"a": 7.106, "b": 4.242, "c": 7.906}, "sites": [["Li", "4c", 0.1469, 0.25, 0.0662], ["Yb", "4c", 0.0192, 0.25, 0.6943], ["As", "4c", 0.2651, 0.25, 0.3937]], "relaxed_in": "r²SCAN", "starting_structure": "a calculated one from the Materials Project"}, "ground_state": {"method": "r²SCAN", "program": "our DFT code", "energy_above_hull_meV_per_atom": 9, "magnetic_order": "none"}, "notes_on_the_results": {"notes": ["Part of Yb 5d lies far down, among the s bands, which pull its lower mark down to −11.3 eV, and can pull its centre too, which comes out at −4.64 eV, so neither is given as a value.", "Averaged over about 0.1 eV, the curve that gives the ranges' means has 0.432 at its own Fermi level, so the figures at the Fermi level depend much on how the states are smeared and sampled.", "Within 1.5 eV of the Fermi level the density of states, per eV and atom and averaged over about 0.1 eV, is highest (21.95) at −0.25 eV. It stays above half of that from −0.33 to −0.12 eV. Unaveraged, it is under 0.002, as in a gap or a very light band, from about −1.69 to −0.34 eV.", "The remaining notes are on the crystal's structure and ground state.", "The crystal lies 9 meV per atom above another structure of this formula, one from our own calculations in space group P-62m.", "r²SCAN puts ytterbium's filled 4f states too high, which often closes a gap. In that functional the crystal's electrons nearly fill whole bands, so the real one may well be a semiconductor.", "Spin–orbit coupling takes the ground state's density of states at the Fermi level from 0.19 to 3.85 per eV per atom. So large a change may come from a sharp peak, and is then unreliable."]}, "run_times": {"this_property": ["Our DFT code, r²SCAN single point with density of states (12 atoms, 225 k-points, 1,440-point k-mesh for the density of states): 33 s on 16 vCPUs (AMD EPYC)."]}}